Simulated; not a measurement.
{"formula": "Sr3CuTa2O9", "space_group": "C2/m", "property": "orbital make-up of the electronic states", "method": {"name": "r²SCAN+U (U = 3 eV on Cu), with Löwdin's projections of the states", "program": "our DFT code", "known_error": "In our tests on eleven compounds of Cr to Ni, VASP's U, which acts on other orbitals than our DFT code's, gave the d states 1 to 9 points more of the valence edge, in one made the lowest empty state another band's, and moved the d states' centre up by up to 0.4 eV and the anion's p down by up to 0.6 in the five where those were compared, while another choice of orbitals often changes a share by 10 to 60% of itself."}, "notes": ["Our DFT code projects the states on free atoms' orbitals, made orthogonal by Löwdin's method, and our own script averages over energy, so counts and shares are approximate.", "A shell's centre is the mean energy of the middle 80% of its filled states, over all its element's atoms, and its marks are the means around their 10% and 90% points. Its count includes its share of the bonds, so a formally empty shell has one too.", "What a shell has below the lowest energy that is counted, as in the 2s bands of N, O and F, is left out, so its count can be short.", "Energies are from the valence-band top, and states are counted down to −12 eV. A shell may have gaps between its marks, so its centre is a mean and needn't be a level. Weight in a distant band can pull a mark far out, and the centre too.", "The U lowers the filled states of the shell that it acts on and raises the empty ones, so these figures depend on its size.", "The shares of the highest filled and the lowest empty state are means over any states that are degenerate with them. Those within 0.3 eV can differ, since a flatter band nearby can outweigh that state.", "The rest of the states lies in shells that aren't named, such as most elements' outer s, or in no orbital, as between the atoms. Most metals' empty p shells aren't projected on, so their neighbours' counts and shares take in part of that weight.", "The empty d shell of Sr is projected on for the shares, and not for the counts.", "The d shell of Sr is wide enough to take in part of the neighbours' states, so its weight in the filled states can be too high.", "These states are calculated without spin–orbit coupling, which would split Ta 5d.", "The remaining notes are on the crystal's structure and ground state.", "In our tests on ten oxides and oxychlorides of divalent Cu, the gap in r²SCAN with a U missed measured ones by 0.4 eV on average, and was from 1.0 too narrow to 0.4 too wide.", "r²SCAN+U can choose the wrong magnetic order, or give one to a crystal that really has none.", "With a U, an order of the d orbitals can distort a crystal far more than it really does."], "caution": "The crystal's structure or ground state is in some doubt; see the notes after the results.", "structure": {"cell": {"a": 10.011, "b": 5.556, "c": 6.99, "beta": 93.34}, "sites": [["Sr", "2a", 0, 0, 0], ["Sr", "4i", 0.3327, 0, 0.6654], ["Cu", "2c", 0, 0, 0.5], ["Ta", "4i", 0.3416, 0, 0.1782], ["O", "2b", 0, 0.5, 0], ["O", "4e", 0.25, 0.25, 0], ["O", "4i", 0.1965, 0, 0.341], ["O", "8j", 0.0652, 0.2476, 0.6825]], "relaxed_in": "r²SCAN+U (U = 3 eV on Cu)", "starting_structure": "a calculated one from the Alexandria database"}, "values": {"filled_shells": {"Cu 3d": {"electrons_per_atom": 9.1, "centre_eV": -3.15, "lower_mark_eV": -5.2, "upper_mark_eV": -0.7}, "Ta 5d": {"electrons_per_atom": 2.4, "centre_eV": -3.98, "lower_mark_eV": -5.2, "upper_mark_eV": -2.3}, "O 2p": {"electrons_per_atom": 5.1, "centre_eV": -2.5, "lower_mark_eV": -4.8, "upper_mark_eV": -0.8}}, "shares_within_0.3_eV_of_the_valence_band_top_percent": {"O 2p": 59, "Cu 3d": 34, "Ta 5d": 2, "the rest": 5}, "shares_within_0.3_eV_of_the_conduction_band_bottom_percent": {"Cu 3d": 69, "O 2p": 20, "Ta 5d": 5, "the rest": 6}, "shares_of_the_highest_filled_state_percent": {"O 2p": 58, "Cu 3d": 36, "Ta 5d": 1, "the rest": 4}, "shares_of_the_lowest_empty_state_percent": {"Cu 3d": 68, "O 2p": 19, "Ta 5d": 7, "Sr 4d": 1, "the rest": 6}}, "ground_state": {"method": "r²SCAN+U", "program": "our DFT code", "energy_above_hull_meV_per_atom": 4, "magnetic_order": "antiferromagnetic"}, "notes_on_the_results": {"notes": ["The remaining notes are on the crystal's structure and ground state.", "The crystal's relaxation began in space group P-3m1 with 15 atoms in the primitive cell, and didn't keep that symmetry.", "The electrons with a U may settle in several states, and this is the lowest that a search found in this cell."]}, "run_times": {"this_property": ["Our DFT code, r²SCAN+U single point with density of states, 2 runs (30 atoms, 75 k-points, 576-point k-mesh for the density of states, spin-polarised): 89 s to 2.5 min each on 16 vCPUs (AMD EPYC).", "Of these, the runs added for the analysis of the shells (methods run: r²SCAN+U) used 24 vCPU-minutes.", "Of these, the runs added for the analysis of the band edges (methods run: r²SCAN+U) used 40 vCPU-minutes.", "A calculation may also rest on runs that weren't added for it."]}}